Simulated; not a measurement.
{"formula": "Ag3MnBr7", "space_group": "Cm", "property": "magnetic ground state among collinear orders", "method": {"name": "r²SCAN+U+rVV10 (U = 1.7 eV on Mn)", "program": "dft", "known_error": "On oxides and halides with a U in our tests, it told rightly whether a magnet has a net moment or is an antiferromagnet in 158 of 184, missed measured ordered moments by 0.3 μB on average, and gave an order to 10 of 11 that really have none. Its competing phases and elements may have used any of our builds. Put on one zero, their energies agreed within 0.13 meV per atom in nine of ten, but about one magnetic run in fifty ended in another state."}, "notes": ["The moments are spins alone, and a site's is that within a sphere whose radius is about 0.4 of its atom's shortest bond.", "A label such as Ag1 counts that element's sites, in the structure's order.", "The polarisation is averaged over about 0.1 eV.", "Moments that are too large can reverse the polarisation's sign, as they do in iron."], "caution": "Some of these results are doubtful; see the notes after them.", "structure": {"cell": {"a": 12.907, "b": 7.663, "c": 7.722, "beta": 121.89}, "sites": [["Ag", "2a", 0, 0, 0], ["Ag", "4b", -0.092, 0.2951, 0.4337], ["Mn", "2a", 0.5161, 0, -0.0482], ["Br", "2a", -0.0146, 0, 0.3553], ["Br", "2a", 0.395, 0, 0.1349], ["Br", "2a", 0.5978, 0, 0.7033], ["Br", "4b", -0.1388, 0.2437, 0.7338], ["Br", "4b", 0.1662, 0.2515, 0.1825]], "relaxed_in": "r²SCAN+U+rVV10 (U = 1.7 eV on Mn)", "starting_structure": "a calculated one from the Alexandria database"}, "values": {"magnetic_order": "ferromagnetic", "kind_of_order_is_decided_in_this_method": true, "net_moment_μB_per_formula_unit": 3.33, "magnetisation_T": 0.12, "site_moments_μB": {"Ag1": -0.17, "Ag2": -0.15, "Mn": 4.41, "Br1": -0.06, "Br2": -0.14, "Br3": -0.09, "Br4": -0.12, "Br5": -0.11}, "spin_polarisation_at_fermi_level_percent": 35, "list_of_orders": [{"order": "parallel spins", "energy_meV_per_magnetic_atom": 0}, {"order": "spins opposed in none of the Mn–Mn pairs at 7.51 Å and all at 7.72 Å", "energy_meV_per_magnetic_atom": 14.6}, {"order": "spins opposed in all of the Mn–Mn pairs at 7.51 Å and none at 7.72 Å", "energy_meV_per_magnetic_atom": 44}, {"order": "spins opposed in all of the Mn–Mn pairs at 7.51 Å and all at 7.72 Å", "energy_meV_per_magnetic_atom": 58}]}, "ground_state": {"method": "r²SCAN+U+rVV10", "program": "dft", "energy_above_hull_meV_per_atom": 88}, "notes_on_the_results": {"notes": ["By their coarse meshes of k-points, the list's energies can be several meV off.", "The crystal's relaxation moved far from the starting structure.", "This is the lowest state found from 25 collinear starts. The list's distances and energies, per Mn, are from rougher runs with fewer k-points, on the structure relaxed from parallel spins. With the full k-points, and relaxed only where that promised a gain, the best other state lies 18.1 meV per Mn higher.", "The electrons with a U may settle in several states, and this is the lowest that a search found in this cell.", "It isn't a half-metal: the minority spin has a gap of 2.89 eV, but the Fermi level lies 0.16 eV below it.", "The crystal comes out as a metal with its U, which suits insulators: a U favours moments, and an order of charges or orbitals that would open a gap can be missed."]}}